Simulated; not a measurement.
{"formula": "La2Rh2Zn", "space_group": "P4/mbm", "property": "Bader charges", "method": {"name": "r²SCAN, with Bader's analysis of the density", "program": "our DFT code", "known_error": "In our tests on over 100 crystals, our DFT code's and VASP's mean charges of an element differed by 0.01 e in the median, and by about 0.3 e at most, in perchlorates, where our DFT code's match a calculation with all the electrons."}, "notes": ["A Bader charge is not an oxidation state: in a salt it's usually smaller, and in an alloy it also counts how the atoms share the space.", "Our own script averages the atoms' charges, and gives any maximum of the density on a bond between two like atoms of a non-metal or metalloid to those atoms.", "Electrons between the atoms, as in an electride, count as an atom's unless the density has a maximum there."], "caution": "The crystal's structure or ground state is in some doubt; see the notes after the results.", "values": {"mean_charges_e": {"La": 1.32, "Rh": -1.16, "Zn": -0.33}, "mean_basin_volumes_Å3": {"La": 21.5, "Rh": 23.3, "Zn": 21.3}}, "structure": {"cell": {"a": 7.435, "c": 4.007}, "sites": [["La", "4g", 0.1723, 0.6723, 0], ["Rh", "4h", 0.3605, 0.8605, 0.5], ["Zn", "2b", 0, 0, 0.5]], "relaxed_in": "r²SCAN", "starting_structure": "a calculated one from the Alexandria database"}, "ground_state": {"method": "r²SCAN", "program": "our DFT code", "energy_above_hull_meV_per_atom": 113, "magnetic_order": "none"}, "notes_on_the_results": {"notes": ["The remaining notes are on the crystal's structure and ground state.", "Another structure of this formula, one from Alexandria in space group C2/c, lies 92 meV per atom below the crystal."]}, "run_times": {"this_property": ["Our DFT code, r²SCAN single point with Bader charges (10 atoms, 384 k-points): 26 s on 4 vCPUs (Intel Xeon)."]}}